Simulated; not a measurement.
{"material": "amorphous SiO₂/largely crystalline HfO₂ with an oxide layer of 50% Al and 50% Tm", "family": "dipole layers between amorphous silica and largely crystalline hafnia", "design": {"dopant": "Tm", "codopant": "Al", "share": 50}, "added_cations_1e14_per_cm2": {"Al": 3.63, "Tm": 3.63}, "method": "Learned potentials made this structure. NEP89 quenched the two films, and PET-MAD relaxed them, and then, with every mass set to 25 u, melted the middle of the stack at 5000 K, held it at 3200 K for 4.5 ps, cooled it to 1400 K in 9 ps and then to 100 K, and relaxed it. r²SCAN in our DFT code at 500 eV (PAW, Γ point, dipole correction) then relaxed it for up to 12 steps, towards 0.12 eV/Å. Atoms tagged 0 stayed where the potentials put them, and those tagged 2 moved as one body. The undoped stacks' and crystalline oxides' values were calculated beforehand in our DFT code, with the same PAW files. A threshold shift is the vacuum step of a blank, which is the same stack with a layer of HfO₂, less this stack's. The learned potential is poor for open 4f shells, so it melted Lu in place of Tm, and only the DFT relaxation tells the two apart. There Tm is trivalent, with its 4f electrons held in the core, so their levels are left out of the gap.", "check_against_measurements": "This method missed its check: for six elements, differences between mean shifts were 0.32 V off, where 0.25 was allowed and predicting no change gives 0.44. That supports a large change's direction, and not its size. The other quantities are unchecked. Measured with Al alone, in other stacks: +40 mV for each 10¹⁴/cm² (Suarez-Segovia et al., IEEE Electron Device Letters), and +0.12 V for 0.56 nm of its oxide (Zheng et al., IEEE Transactions on Electron Devices, 2022). No measured shift was compared for Tm.", "limits": "There is no silicon channel, gate metal or fixed charge, and the layer was put at the interface by hand. The potentials have no explicit long-range electrostatics. PET-MAD's energies favour large dipoles more than r²SCAN's do, so it probably exaggerates differences between layers. The slab's free faces can set its gap. The melt's height is fixed by an assumed volume for each oxide, which the added thickness mostly repeats.", "note": "This is one small glass. Its step scatters from glass to glass by 0.6 to 1.2 V, depending on the layer, so only the mean of many is a prediction. A state's shares are as our DFT code divides it among the atoms, and another division would give other shares.", "caution": "Some of these results are doubtful; see the notes after them.", "zero_of_the_shifts": "The blank only adds HfO₂ to HfO₂, which should shift nothing, yet its vacuum step lies 0.26 ± 0.05 V from that of the stack with no layer, for an unknown cause. So the zero of these shifts is unsure by about that much, and those from the blank were mostly more negative than the measured ones. This layer's mean shift is negative from the blank and positive from the stack with no layer, so the calculation doesn't show which way it moves a threshold.", "threshold_shift_of_all_cells_V": {"mean": -0.088, "standard_error": 0.086, "cells": 127, "mean_from_the_stack_with_no_layer": 0.173}, "r2SCAN": {"vacuum_step_hafnia_less_silica_eV": -1.212, "slab_gap_eV": 4.426, "highest_filled_state_shares": {"O": 0.95, "Si": 0.0, "Hf": 0.05, "Tm": 0.0, "Al": 0.0}, "lowest_empty_state_shares": {"O": 0.39, "Si": 0.0, "Hf": 0.61, "Tm": 0.0, "Al": 0.0}, "threshold_shift_V": -0.381, "largest_force_left_eV_per_angstrom": 0.11, "dopants": {"Al": {"effective_coordination_number": 4.17, "oxygen_bond_angstrom": 1.8, "share_of_its_oxygens_on_Si": 0.27, "share_of_its_oxygens_on_Hf": 0.73}, "Tm": {"effective_coordination_number": 5.24, "oxygen_bond_angstrom": 2.246, "share_of_its_oxygens_on_Si": 0.32, "share_of_its_oxygens_on_Hf": 0.68}}, "Si_O_Si_bridges": 43, "oxygens_on_one_Si": 10, "O_O_bonds": 0}, "structure_from_the_learned_potentials": {"cell_angstrom": [10.5, 10.5, 29.0], "elements": "O O O Si O O Si O O Si Si Si O O Si Si O Si O Si O Si Si Si O O Si O Si O O O Si Si O O Si O O Si O O Si O O O O O O O O O O Si O Si Si O O Si O O O O O O O O Si O O O O O O O Hf Hf Hf Hf Hf Hf O Hf O Hf O O O O Hf O Hf O O O Hf O O Hf O O O O O O Hf Hf O O O O Hf Hf O O O O O O O O O O Hf O O O O O Hf Hf Hf Hf O Hf O Hf O O O O O Hf O Tm O O Al Tm Al Al O O Tm O O Al O Tm O O O O", "tags": "10010000100000111011110111110010001010000100001011110011000110000111010121122221211111121222112222112211111121212121211121222121221122221212122111111111111111111111", "positions_angstrom": [[9.524, 8.566, 13.489], [1.394, 6.51, 7.513], [8.62, 4.161, 5.255], [0.491, 6.483, 11.028], [8.257, 10.079, 8.795], [5.277, 7.773, 5.727], [3.845, 8.242, 6.295], [9.301, 0.424, 6.693], [1.121, 10.325, 12.89], [4.896, 7.31, 9.006], [1.675, 0.043, 8.881], [8.517, 4.153, 8.383], [9.757, 8.275, 7.427], [2.667, 0.768, 7.844], [8.392, 10.177, 10.407], [6.986, 2.451, 11.162], [8.39, 4.088, 17.864], [6.628, 7.547, 6.581], [4.169, 5.969, 9.626], [2.447, 0.095, 12.021], [4.064, 2.01, 9.975], [6.443, 7.968, 11.419], [4.367, 3.67, 6.298], [3.371, 7.816, 15.611], [9.843, 9.994, 11.092], [9.661, 5.764, 11.714], [8.185, 5.264, 11.237], [1.138, 7.654, 11.897], [2.022, 5.938, 6.13], [6.277, 7.185, 8.148], [7.652, 8.867, 10.957], [3.202, 4.806, 6.163], [3.911, 0.792, 6.833], [8.727, 9.536, 7.344], [6.474, 2.78, 9.641], [3.847, 7.892, 7.899], [10.057, 9.921, 12.726], [3.892, 2.138, 5.875], [4.679, 3.568, 7.887], [0.535, 7.675, 8.233], [0.061, 2.708, 6.424], [8.272, 5.058, 9.657], [7.195, 4.681, 5.926], [7.486, 8.92, 6.513], [1.434, 8.998, 8.477], [0.747, 5.16, 5.413], [2.377, 7.429, 14.428], [3.81, 9.864, 6.052], [10.475, 7.07, 9.615], [7.779, 1.062, 11.0], [5.273, 8.178, 10.305], [3.111, 1.559, 12.362], [7.202, 4.192, 7.463], [10.064, 4.243, 6.075], [5.953, 8.321, 12.887], [3.349, 5.513, 10.97], [5.148, 2.332, 8.816], [7.341, 6.294, 5.864], [0.371, 0.977, 8.68], [4.134, 2.487, 11.521], [2.186, 0.03, 10.421], [2.702, 7.331, 5.541], [9.688, 4.899, 7.526], [8.979, 2.593, 8.5], [5.714, 4.137, 5.448], [1.735, 5.432, 10.749], [5.651, 2.205, 12.079], [6.947, 6.345, 11.55], [9.943, 1.676, 7.548], [8.131, 2.833, 14.899], [5.21, 1.019, 7.829], [3.448, 9.44, 12.614], [9.942, 0.901, 23.745], [4.946, 7.668, 15.125], [3.365, 9.449, 15.798], [1.193, 3.295, 21.729], [2.945, 4.712, 22.21], [1.193, 2.049, 23.317], [8.198, 7.294, 23.32], [8.66, 0.962, 15.235], [6.445, 4.713, 22.209], [9.93, 5.42, 18.174], [6.037, 2.032, 18.745], [1.142, 2.971, 19.686], [10.257, 4.5, 15.965], [4.674, 8.781, 19.611], [1.221, 4.136, 17.946], [8.204, 8.543, 21.737], [3.209, 7.337, 19.503], [1.194, 5.822, 21.93], [9.946, 9.958, 22.223], [1.196, 8.544, 21.736], [9.929, 0.107, 17.921], [10.37, 1.605, 19.171], [9.949, 8.59, 23.699], [2.944, 8.592, 23.693], [8.194, 2.047, 23.315], [2.942, 3.344, 23.685], [2.964, 2.038, 19.035], [4.557, 3.23, 19.596], [9.943, 3.343, 23.69], [4.693, 0.574, 21.926], [8.687, 6.587, 16.616], [10.353, 1.617, 16.395], [6.455, 9.885, 20.123], [6.149, 7.503, 19.092], [2.693, 5.732, 18.395], [8.52, 8.194, 15.152], [4.696, 5.826, 21.922], [4.243, 4.388, 17.869], [6.442, 3.343, 23.681], [7.217, 9.757, 15.041], [2.942, 9.96, 22.219], [8.018, 8.323, 19.692], [2.949, 6.149, 23.738], [6.128, 4.549, 19.994], [8.196, 0.57, 21.93], [10.263, 4.509, 20.003], [7.788, 1.209, 17.227], [1.323, 9.854, 17.98], [2.944, 0.904, 23.741], [8.551, 6.497, 19.221], [1.192, 0.572, 21.932], [4.691, 3.3, 21.726], [6.444, 9.961, 22.218], [3.159, 6.818, 16.841], [6.446, 6.15, 23.737], [9.973, 9.293, 19.876], [8.2, 3.294, 21.728], [8.197, 5.823, 21.926], [8.28, 4.693, 15.557], [4.425, 3.343, 15.908], [4.692, 2.05, 23.311], [4.697, 7.296, 23.316], [9.945, 6.148, 23.742], [9.946, 4.71, 22.214], [0.878, 6.82, 18.558], [1.196, 7.295, 23.321], [7.572, 6.134, 14.358], [6.447, 8.592, 23.69], [2.942, 9.795, 20.133], [4.695, 8.548, 21.734], [6.442, 0.903, 23.739], [1.402, 8.575, 19.545], [3.738, 6.564, 12.16], [3.191, 0.597, 17.164], [3.856, 4.072, 11.513], [4.962, 10.068, 18.053], [7.22, 2.801, 17.62], [6.703, 5.621, 18.352], [0.815, 3.139, 16.401], [2.612, 7.828, 12.778], [2.483, 2.656, 16.119], [4.588, 4.48, 14.414], [5.138, 9.794, 14.446], [2.898, 4.496, 20.106], [8.039, 9.605, 18.218], [6.597, 0.268, 18.396], [9.265, 0.645, 13.418], [5.52, 6.206, 13.671], [7.753, 3.767, 11.781], [4.807, 1.378, 15.708], [6.399, 4.04, 16.579], [9.584, 9.625, 16.079]]}, "structure_after_r2SCAN": {"cell_angstrom": [10.5, 10.5, 29.0], "elements": "O O O Si O O Si O O Si Si Si O O Si Si O Si O Si O Si Si Si O O Si O Si O O O Si Si O O Si O O Si O O Si O O O O O O O O O O Si O Si Si O O Si O O O O O O O O Si O O O O O O O Hf Hf Hf Hf Hf Hf O Hf O Hf O O O O Hf O Hf O O O Hf O O Hf O O O O O O Hf Hf O O O O Hf Hf O O O O O O O O O O Hf O O O O O Hf Hf Hf Hf O Hf O Hf O O O O O Hf O Tm O O Al Tm Al Al O O Tm O O Al O Tm O O O O", "tags": "10010000100000111011110111110010001010000100001011110011000110000111010121122221211111121222112222112211111121212121211121222121221122221212122111111111111111111111", "positions_angstrom": [[9.509, 8.603, 13.51], [1.394, 6.51, 7.513], [8.62, 4.161, 5.255], [0.486, 6.482, 11.028], [8.257, 10.079, 8.795], [5.277, 7.773, 5.727], [3.845, 8.242, 6.295], [9.301, 0.424, 6.693], [1.112, 10.351, 12.904], [4.896, 7.31, 9.006], [1.675, 0.043, 8.881], [8.517, 4.153, 8.383], [9.757, 8.275, 7.427], [2.667, 0.768, 7.844], [8.391, 10.183, 10.408], [6.98, 2.454, 11.157], [8.353, 4.137, 17.893], [6.628, 7.547, 6.581], [4.17, 5.971, 9.629], [2.434, 0.101, 12.02], [4.062, 2.014, 9.97], [6.439, 7.983, 11.416], [4.367, 3.67, 6.298], [3.36, 7.846, 15.618], [9.836, 10.01, 11.108], [9.654, 5.763, 11.708], [8.175, 5.273, 11.232], [1.13, 7.653, 11.898], [2.022, 5.938, 6.13], [6.277, 7.185, 8.148], [7.654, 8.87, 10.952], [3.202, 4.806, 6.163], [3.911, 0.792, 6.833], [8.727, 9.536, 7.344], [6.473, 2.78, 9.637], [3.847, 7.892, 7.899], [10.044, 9.953, 12.744], [3.892, 2.138, 5.875], [4.679, 3.568, 7.887], [0.535, 7.675, 8.233], [0.061, 2.708, 6.424], [8.265, 5.061, 9.652], [7.195, 4.681, 5.926], [7.486, 8.92, 6.513], [1.434, 8.998, 8.477], [0.747, 5.16, 5.413], [2.38, 7.437, 14.429], [3.81, 9.864, 6.052], [10.477, 7.067, 9.612], [7.772, 1.066, 11.002], [5.265, 8.189, 10.302], [3.104, 1.563, 12.357], [7.202, 4.192, 7.463], [10.064, 4.243, 6.075], [5.947, 8.349, 12.881], [3.343, 5.514, 10.97], [5.148, 2.332, 8.816], [7.341, 6.294, 5.864], [0.371, 0.977, 8.68], [4.128, 2.49, 11.515], [2.176, 0.032, 10.422], [2.702, 7.331, 5.541], [9.688, 4.899, 7.526], [8.979, 2.593, 8.5], [5.714, 4.137, 5.448], [1.73, 5.428, 10.75], [5.644, 2.202, 12.073], [6.936, 6.356, 11.538], [9.943, 1.676, 7.548], [8.116, 2.872, 14.899], [5.21, 1.019, 7.829], [3.428, 9.439, 12.604], [9.901, 0.966, 23.77], [4.933, 7.694, 15.127], [3.351, 9.473, 15.815], [1.152, 3.359, 21.754], [2.904, 4.776, 22.235], [1.151, 2.114, 23.341], [8.157, 7.358, 23.345], [8.642, 1.012, 15.248], [6.404, 4.777, 22.234], [9.884, 5.474, 18.217], [6.002, 2.094, 18.762], [1.121, 3.035, 19.712], [10.222, 4.543, 15.996], [4.636, 8.845, 19.64], [1.186, 4.19, 17.973], [8.163, 8.608, 21.762], [3.18, 7.397, 19.509], [1.153, 5.887, 21.954], [9.904, 10.022, 22.248], [1.155, 8.608, 21.761], [9.894, 0.145, 17.943], [10.368, 1.672, 19.152], [9.907, 8.655, 23.724], [2.903, 8.656, 23.718], [8.153, 2.111, 23.34], [2.901, 3.409, 23.71], [2.942, 2.095, 19.075], [4.529, 3.299, 19.622], [9.902, 3.407, 23.715], [4.652, 0.638, 21.951], [8.59, 6.625, 16.644], [10.33, 1.652, 16.407], [6.416, 9.96, 20.146], [6.115, 7.575, 19.116], [2.658, 5.786, 18.413], [8.494, 8.236, 15.175], [4.655, 5.891, 21.946], [4.216, 4.444, 17.886], [6.4, 3.408, 23.705], [7.201, 9.8, 15.04], [2.901, 10.025, 22.244], [7.976, 8.389, 19.718], [2.908, 6.214, 23.763], [6.084, 4.626, 20.016], [8.155, 0.634, 21.955], [10.226, 4.566, 20.031], [7.752, 1.262, 17.235], [1.292, 9.889, 17.992], [2.902, 0.968, 23.766], [8.512, 6.569, 19.24], [1.15, 0.636, 21.956], [4.65, 3.364, 21.751], [6.402, 10.025, 22.243], [3.144, 6.856, 16.853], [6.404, 6.214, 23.762], [9.935, 9.356, 19.884], [8.158, 3.359, 21.753], [8.155, 5.887, 21.951], [8.252, 4.727, 15.57], [4.405, 3.371, 15.931], [4.651, 2.114, 23.335], [4.656, 7.36, 23.341], [9.903, 6.212, 23.767], [9.904, 4.774, 22.239], [0.849, 6.872, 18.573], [1.154, 7.359, 23.346], [7.557, 6.152, 14.347], [6.406, 8.656, 23.715], [2.898, 9.848, 20.153], [4.654, 8.613, 21.759], [6.4, 0.968, 23.764], [1.366, 8.624, 19.565], [3.724, 6.565, 12.162], [3.136, 0.643, 17.189], [3.856, 4.075, 11.51], [4.918, 10.13, 18.08], [7.191, 2.851, 17.643], [6.657, 5.691, 18.351], [0.783, 3.183, 16.436], [2.602, 7.831, 12.777], [2.454, 2.689, 16.174], [4.58, 4.496, 14.43], [5.12, 9.83, 14.454], [2.865, 4.564, 20.128], [7.988, 9.661, 18.235], [6.553, 0.328, 18.41], [9.258, 0.681, 13.433], [5.508, 6.227, 13.658], [7.74, 3.776, 11.772], [4.78, 1.411, 15.723], [6.37, 4.062, 16.583], [9.549, 9.657, 16.105]]}, "notes_on_the_results": {"known_limit": "Where our DFT code holds a lanthanide's 4f shell in the core, it uses pslibrary's PAW files with an added f projector. That projector was set by agreement with VASP, so a repeat in VASP isn't wholly independent. "}, "run_times": ["melt and quench of 2 cells with the learned potential PET-MAD, 64 runs (164 atoms): 3,037 to 5,929 s each on 4 vCPUs (AMD EPYC, Intel Xeon).", "r²SCAN relaxation in our DFT code, 127 runs (164 atoms): 94 to 840 s each on 16 vCPUs (AMD EPYC, Intel Xeon).", "HSE06 single point in our DFT code, 4 runs (164 atoms): 530 to 1,198 s each on 16 vCPUs (AMD EPYC, Intel Xeon)."]}